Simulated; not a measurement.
{"formula": "Y3Co3Si7", "space_group": "Amm2", "property": "plasma frequency and Fermi velocity", "method": {"name": "r²SCAN", "program": "The DFT code and BoltzTraP2 26.3.1", "known_error": "In our tests on 28 metals, its plasma frequencies missed the measured ones by 13% in the median and were mostly too high, most of all in the magnets Fe and FeSn, at 1.7 and 2.6 times the measured."}, "notes": ["BoltzTraP2 interpolated the bands from 1209 irreducible k-points. The sums over the Fermi surface are at 300 K, without spin–orbit coupling. The plasma frequency is Drude's, unscreened. All electrons are taken to have one mean free path λ, which isn't calculated. Correlations that make electrons heavier are left out.", "The remaining notes are on the crystal's structure and ground state.", "r²SCAN puts the magnetic metals Cr, Fe and Co too low in energy beside many of their compounds, so one that has been made can seem unstable, most of all where that element is among its competing phases."], "structure": {"cell": {"a": 4.023, "b": 3.981, "c": 25.696}, "sites": [["Y", "2a", 0, 0, 0], ["Y", "2a", 0, 0, 0.3686], ["Y", "2b", 0.5, 0, 0.6833], ["Co", "2a", 0, 0, 0.1323], ["Co", "2b", 0.5, 0, 0.5453], ["Co", "2b", 0.5, 0, 0.8165], ["Si", "2a", 0, 0, 0.2156], ["Si", "2a", 0, 0, 0.5895], ["Si", "2a", 0, 0, 0.7774], ["Si", "2b", 0.5, 0, 0.0897], ["Si", "2b", 0.5, 0, 0.2771], ["Si", "2b", 0.5, 0, 0.4594], ["Si", "2b", 0.5, 0, 0.9046]], "relaxed_in": "r²SCAN", "starting_structure": "a calculated one, made by putting other elements into a structure from the Materials Project or the Crystallography Open Database and relaxing it with the learned potential PET-OMat"}, "values": {"plasma_frequency_eV": 3.43, "rms_fermi_velocity_1e5_m_per_s": 4.07, "resistivity_times_mean_free_path_1e-16_ohm_m2": 18.0, "lowest_plasma_frequency_eV": 2.04, "highest_plasma_frequency_eV": 4.05, "resistivity_times_mean_free_path_along_best_axis_1e-16_ohm_m2": 13.2, "resistivity_times_mean_free_path_along_worst_axis_1e-16_ohm_m2": 43.9}, "ground_state": {"method": "r²SCAN", "program": "dft", "energy_above_hull_meV_per_atom": 10, "magnetic_order": "none"}, "notes_on_the_results": {"notes": ["The plasma frequency is 4.05 eV along b, 3.84 along a and 2.04 along c, with a root mean square of 3.43. On their own k-mesh, these sums have 0.43 states per eV and atom at the Fermi level.", "The resistivity times λ is 13.2 × 10⁻¹⁶ Ω m² along b, 14.8 along a and 43.9 along c, with a harmonic mean of 18.0."]}, "run_times": {"this_property": ["r²SCAN single point with band energies, 7 runs (13 atoms, 200 k-points): from 11 s (bands at 96 k-points) to 64 s (bands at 1,209 k-points) on 16 vCPUs (AMD EPYC), summing to 3.6 min.", "BoltzTraP2, band interpolation and Boltzmann transport, 4 runs (13 atoms, 6 bands): from 4 s (96 irreducible k-points) to 11 s (1,209 irreducible k-points) on 4 vCPUs (AMD EPYC), summing to 25 s.", "Together these used 60 vCPU-minutes."]}}